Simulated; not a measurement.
{"formula": "InHf2(PO4)3", "space_group": "R-3c", "property": "relaxed structure and formation energy", "method": {"name": "r²SCAN", "program": "dft", "known_error": "On oxides and halides in our tests, it missed measured formation enthalpies by 0.07 eV per atom and volumes by 1% on average. Its competing phases and elements may have used any of our builds. Put on one zero, their energies agreed within 0.13 meV per atom in nine of ten, but about one magnetic run in fifty ended in another state."}, "notes": ["A learned potential took the relaxation's first steps, and DFT finished it. No distortion of lower symmetry was looked for, except any that an order of spins or orbitals brings, so the crystal may be unstable against one.", "The values with spin–orbit coupling rest on a further run, with no atom moved. All the others leave it out.", "The hull is built from a list of measured and predicted phases of these elements, in the same method. Most of those were relaxed by a learned potential and then loosely by DFT, which in a few left the potential's cell as it was.", "In our tests the cohesive energies of 22 transition metals missed by 0.4 eV per atom on average, and a compound carries its elements' errors in proportion.", "A label such as O1 counts that element's sites, in the structure's order.", "Through its 6 O, In shares faces with 2 Hf, and corners with 6 P. Through its 6 O, Hf shares a face with 1 In, and corners with 6 P. Through its 4 O, P shares corners with 2 In and 4 Hf.", "Our list of phases has no other structure of this formula, so none was compared.", "The gap in r²SCAN is typically 20 to 30% too narrow, by our tests."], "values": {"formation_energy_eV_per_atom": -2.838, "energy_above_hull_meV_per_atom": 0, "cohesive_energy_eV_per_atom": 6.14, "band_gap_eV": 4.84, "gap_is_direct": true, "least_direct_gap_eV": 4.84, "density_g_per_cm3": 4.75, "volume_Å3_per_atom": 14.68, "magnetic_order": "none", "formation_energy_with_spin_orbit_eV_per_atom": -2.835, "band_gap_with_spin_orbit_eV": 4.8, "least_direct_gap_with_spin_orbit_eV": 4.8, "dimensions_of_bonding": 3, "is_polar": false, "nearest_neighbours_Å": {"P–O": 1.53, "Hf–O": 2.05, "In–O": 2.9}, "neighbours": {"In": "6 O at 2.90 Å", "Hf": "6 O (3 at 2.05 and 3 at 2.07 Å) [HfO₆ octahedron, angles 86 to 96°]", "P": "4 O at 1.53 Å", "O1": "1 P at 1.53 Å, 1 Hf at 2.07 Å (P–O–Hf 156°) and 1 In at 2.90 Å", "O2": "1 P at 1.53 Å and 1 Hf at 2.05 Å (P–O–Hf 149°)"}, "shortest_distances_of_other_pairs_Å": {"In–Hf": 3.66}, "lowest_mixture_of_other_formulas": [{"formula": "Hf2O(PO4)2", "space_group": "C2/m", "share_of_atoms": 0.722, "formation_energy_eV_per_atom": -3.12, "structure_is_from": "the Materials Project"}, {"formula": "InPO4", "space_group": "Cmcm", "share_of_atoms": 0.25, "formation_energy_eV_per_atom": -2.253, "structure_is_from": "the Materials Project"}, {"formula": "InP", "space_group": "F-43m", "share_of_atoms": 0.028, "formation_energy_eV_per_atom": -0.378, "structure_is_from": "the Materials Project"}], "energy_above_that_mixture_meV_per_atom": -11}, "structure": {"cell": {"a": 8.69, "c": 24.248}, "sites": [["In", "6b", 0, 0, 0], ["Hf", "12c", 0, 0, 0.1508], ["P", "18e", 0.2855, 0, 0.25], ["O", "36f", 0.0262, 0.2, 0.9014], ["O", "36f", 0.0508, 0.2125, 0.2001]], "relaxed_in": "r²SCAN", "before_relaxation": {"source": "a guess, made by putting other elements into another crystal's structure, and relaxing or resizing it with learned potentials", "space_group": "R-3c", "cell": {"a": 8.731, "c": 24.03}, "sites": [["In", "6b", 0, 0, 0], ["Hf", "12c", 0, 0, 0.1506], ["P", "18e", 0.2856, 0, 0.25], ["O", "36f", 0.0262, 0.2006, 0.9014], ["O", "36f", 0.0511, 0.2127, 0.1998]]}}, "notes_on_the_results": {"notes": ["The formation energy is relative to tetragonal In, hcp Hf, black P (measured enthalpies usually start from red P or else from white P, which lies higher) and O₂ molecules.", "The relaxed crystal is itself among the listed phases, one built by analogy with a form of NaHf₂P₃O₁₂.", "No moments survive from a start with parallel spins.", "The band gap is direct, at the zone-boundary point k = (0, 0.5, 1). Here k is in the reciprocal axes of the conventional cell."]}, "run_times": {"relaxation_and_ground_state": ["The learned potential PET-MAD, first guess at the structure, which DFT may not use (36 atoms): 18 s on 4 vCPUs (AMD EPYC).", "r²SCAN single point (36 atoms, 25 k-points, spin-polarised): 12 s on 16 vCPUs (AMD EPYC).", "r²SCAN single point (36 atoms, 16 k-points): 13 s on 4 vCPUs (AMD EPYC).", "r²SCAN relaxation, 2 runs (36 atoms): 13 s (25 k-points, 7 steps) and 17 s (108 k-points, 2 steps) on 16 vCPUs (AMD EPYC).", "r²SCAN single point with band energies, 3 runs (36 atoms, 25 k-points): from 8 s (bands at 11 k-points) to 16 s (bands at 28 k-points) on 16 vCPUs (AMD EPYC), summing to 34 s.", "r²SCAN+SOC single point with band energies (36 atoms, 16 k-points, bands at 8 k-points): 20 s on 16 vCPUs (AMD EPYC).", "Together these used 28 vCPU-minutes."]}}